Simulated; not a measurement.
{"formula": "Mg2Si5N8", "space_group": "Cc", "property": "surface energy and band edges", "of": {"face": "(2 0 -1)", "terminations": ["N, with Si at 0.17 Å beneath it as cut", "MgN, with Mg at 0.19 Å beneath it as cut"]}, "method": {"name": "r²SCAN on a slab", "program": "dft"}, "notes": ["The cut parts a slightly buckled plane of atoms, and a face that ends in the whole plane can have very different values.", "The slab's two sides differ, so its energy and stress are their means, and any pair of numbers is in the order of the terminations.", "The slab is bare and stoichiometric. A learned potential (PET-OMat) chose its cut.", "The remaining notes are on the crystal's structure and ground state.", "The gap in r²SCAN is typically 20 to 30% too narrow, by our tests."], "caution": "Some of these results are doubtful; see the notes after them.", "values": {"mean_surface_energy_J_per_m2": null, "ionisation_energy_eV": null, "electron_affinity_eV": null}, "structure": {"cell": {"a": 14.104, "b": 5.356, "c": 9.542, "beta": 110.98}, "sites": [["Mg", "4a", 0, 0.2368, 0], ["Mg", "4a", 0.0514, 0.2595, 0.6291], ["Si", "4a", 0.0288, 0.2249, 0.3183], ["Si", "4a", 0.2192, 0.0047, 0.0171], ["Si", "4a", 0.2253, 0.3119, 0.271], ["Si", "4a", 0.3319, 0.1856, 0.823], ["Si", "4a", 0.3348, 0.4938, 0.5812], ["N", "4a", 0.0937, 0.0455, 0.4749], ["N", "4a", 0.1007, 0.3964, 0.2335], ["N", "4a", 0.2461, 0.0152, 0.3549], ["N", "4a", 0.2585, 0.2783, 0.1142], ["N", "4a", 0.2898, 0.2257, 0.6319], ["N", "4a", 0.3165, 0.4858, 0.891], ["N", "4a", 0.4561, 0.0886, 0.8958], ["N", "4a", 0.4628, 0.4819, 0.6742]], "relaxed_in": "r²SCAN", "starting_structure": "a calculated one from the Open Quantum Materials Database", "slab": {"atoms": 90, "thickness_A": 19.6, "surface_cell": {"a": 5.36, "b": 9.99, "gamma": 74.4}}}, "ground_state": {"method": "r²SCAN", "program": "dft", "energy_above_hull_meV_per_atom": 56, "magnetic_order": "none"}, "notes_on_the_results": {"notes": ["As cut, the slab has an electric field inside, from a polar cut or from charge that passes between its sides, and it wasn't relaxed. Another termination of this face needn't have one. Such a field tilts a slab's levels, and makes its energy depend on its thickness. So its figures are unreliable, and none is given as a value.", "The cut breaks 9.7 Si–N (1.71 to 1.76 Å) and 3.9 Mg–N (2.08 to 2.24 Å) bonds per nm², besides 1.9 Mg–N (2.77 Å) contacts, for the two new faces together."], "on_the_method": {"known_error": "None applies, since it gives no value."}}, "run_times": {"this_property": ["The learned potential PET-OMat, first guess at the structure, which DFT may not use (30 atoms): 23 s on 4 vCPUs (AMD EPYC).", "The learned potential PET-OMat, screening and relaxations of candidate slabs, 5 runs: from 4.1 min (at most 128 atoms, 1 face) to 10 min (at most 128 atoms, 12 faces) on 16 vCPUs, summing to 30 min.", "r²SCAN single point, 15 runs: from 11 s (30 atoms, 54 k-points) to 9.3 min (150 atoms, 48 k-points, cell with vacuum) on 16 vCPUs (AMD EPYC), summing to 38 min.", "r²SCAN single point, 2 runs (30 atoms): 24 s (36 k-points) and 29 s (48 k-points) on 4 vCPUs (AMD EPYC).", "r²SCAN single point, 2 runs: 20 s (30 atoms, 45 k-points) and 1.9 min (90 atoms, 9 k-points, cell with vacuum) on 4 vCPUs (Intel Xeon 6975P-C).", "r²SCAN single point, 2 runs (30 atoms): 2.4 min (704 k-points) and 2.8 min (720 k-points) on 16 vCPUs.", "r²SCAN relaxation in a fixed cell (90 atoms, 6 k-points, cell with vacuum, 6 steps): 53 s on 16 vCPUs (AMD EPYC).", "r²SCAN relaxation in a fixed cell, 4 runs (cell with vacuum): from 28 s (60 atoms, 9 k-points, 6 steps) to 2.4 min (90 atoms, 35 k-points, 6 steps) on 16 vCPUs (AMD EPYC), summing to 5.4 min.", "r²SCAN single point with band energies (150 atoms, 9 k-points, bands at 17 k-points, cell with vacuum): 2.7 min on 16 vCPUs (AMD EPYC).", "r²SCAN single point with band energies, 2 runs (30 atoms, bands at 1 k-point): 15 s (20 k-points) and 18 s (30 k-points) on 4 vCPUs (AMD EPYC).", "HSE06 single point with band energies (30 atoms, 20 k-points, bands at 3 k-points): 30 s on 16 vCPUs (AMD EPYC).", "HSE06 single point (60 atoms, 12 k-points, cell with vacuum): 1.8 min on 16 vCPUs (AMD EPYC).", "Together these used 23 vCPU-hours.", "These runs were for 5 cuts of its faces together."]}}